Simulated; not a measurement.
{"formula": "Fr2TlMo3F12", "space_group": "R-3m", "property": "Bader charges", "method": {"name": "r²SCAN+U (U = 2.7 eV on Mo), with Bader's analysis of the density", "program": "our DFT code", "known_error": "In our tests on over 100 crystals, our DFT code's and VASP's mean charges of an element differed by 0.01 e in the median, and by about 0.3 e at most, in perchlorates, where our DFT code's match a calculation with all the electrons."}, "notes": ["A Bader charge is not an oxidation state: in a salt it's usually smaller, and in an alloy it also counts how the atoms share the space.", "Our own script averages the atoms' charges, and gives any maximum of the density on a bond between two like atoms of a non-metal or metalloid to those atoms.", "The values leave out spin–orbit coupling.", "The remaining notes are on the crystal's structure and ground state.", "Nearly all the compounds of Fr from which the hull is built are copies of like elements' compounds, so a missing competing phase is likelier than usual.", "The gap in r²SCAN+U may be too narrow, but a U on Mo or W can also open a gap in a crystal that is really a metal.", "r²SCAN+U can choose the wrong magnetic order, or give one to a crystal that really has none."], "caution": "The crystal's structure or ground state is in some doubt; see the notes after the results.", "values": {"mean_charges_e": {"Fr": 0.96, "Tl": 0.89, "Mo": 2.18, "F": -0.78}, "mean_basin_volumes_Å3": {"Fr": 43.8, "Tl": 28.9, "Mo": 12.9, "F": 16.1}}, "structure": {"cell": {"a": 7.857, "c": 19.569}, "sites": [["Fr", "6c", 0, 0, 0.3824], ["Tl", "3a", 0, 0, 0], ["Mo", "9d", 0.5, 0, 0.5], ["F", "18h", 0.1303, 0.8697, 0.1538], ["F", "18h", 0.1494, 0.8506, 0.7304]], "relaxed_in": "r²SCAN+U (U = 2.7 eV on Mo)", "starting_structure": "a guess, made by putting other elements into another crystal's structure, with its cell estimated from like compounds, by learned potentials and a fit to DFT's volumes"}, "ground_state": {"method": "r²SCAN+U", "program": "our DFT code", "energy_above_hull_meV_per_atom": 3, "magnetic_order": "ferrimagnetic", "kind_of_order_is_decided_in_this_method": false}, "notes_on_the_results": {"notes": ["The remaining notes are on the crystal's structure and ground state.", "The magnetic order is undecided, since the lowest states are too close to rank with confidence.", "The gap depends on the order: in r²SCAN+U and on the same k-points, another state, with opposed spins and no net moment, has a gap that is 0.36 eV wider.", "In its magnetic order, a distortion strains the crystal by up to 0.3% and shifts atoms by up to 0.02 Å, which is averaged out in the structure that is given."]}, "run_times": {"this_property": ["Our DFT code, r²SCAN+U single point with Bader charges (18 atoms, 128 k-points, spin-polarised): 60 s on 16 vCPUs (Intel Xeon)."]}}